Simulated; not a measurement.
{"material": "amorphous Ge₃₁Sb₂₃Se₂₅Te₂₁", "family": "selector and phase-change alloys", "design": {"base": "Sb", "second": "Se", "second_percent": 25, "third": "Ge", "third_percent": 31, "fourth": "Te", "fourth_percent": 21}, "nominal_atomic_percent": {"Ge": 31.0, "Sb": 23.0, "Se": 25.0, "Te": 21.0}, "method": "One cell of this glass, which learned potentials quenched from the melt and DFT then relaxed. One cell's values scatter about the glass's. The melts were cooled under a load, which was chosen to bring six trial glasses near their measured densities. So fast a quench leaves more disorder than a real glass has, and the composition may really crystallise or unmix. VASP then calculated the cells in r²SCAN+rVV10 at one k-point, without spin. A cell counts as relaxed if no force is over 0.15 eV/Å. A learned potential proposes how the ions follow a strain or a field, and directions in which it slides are pinned. That can leave one cell's modulus a fifth too high. The moduli are Voigt's averages, an upper bound. Neighbours are counted within 0.4 Å of the sum of their covalent radii but not across four-membered rings, and their means are over the atoms. The mean bond length averages each kind of bond's median. The formation energy is from the elements' crystals and molecules, whose runs had their own cutoff and k-meshes, with no correction. The electrons' responses are plain r²SCAN's. The spectrum is of independent electrons on a finer mesh, with the empty bands raised by HSE06's shift. Tauc's line is fitted where α is 100,000 to 400,000 per cm. The index is at 1550 nm, from that spectrum alone. The index leaves out the defects' absorption, below the Tauc gap or under 0.25 eV in r²SCAN. A nearly gapless cell's index can be a fifth from the others'.", "check_against_measurements": {"summary": "Against measurements on chalcogenide films and glasses, this method's mean error, and its root-mean-square error in a change, were: density 3% low and 4% (32 cases, and 1 with no value); Young's modulus 14% low and 20% (32 cases); index 7% high and 11% (18 cases); dielectric constant κ 4% high and 24% (8 cases, and 2 with no value); Tauc gap 22% low and 29% (27 cases). Over amorphous materials of all sorts, they were 1% high and 2% for 50 bond lengths, and 1% high and 13% for 53 coordination numbers. Between like materials the Tauc gap did no better than predicting no change. There were too few cases to judge dielectric constant κ. No formation energy or thermal conductivity was compared.", "properties": {"density": {"bar": "met", "least_change_taken_as_resolved": "10%"}, "Young's modulus": {"bar": "missed, with an error in a change of 20%, against a bar of 13% and 44% for predicting no change", "least_change_taken_as_resolved": "22%"}, "refractive index": {"bar": "missed, with an error in a change of 11%, against a bar of 3.5% and 22% for predicting no change", "least_change_taken_as_resolved": "13%"}, "mean bond length": {"bar": "missed, with an error in a change of 2.7% among films, against a bar of 2% and 22% for predicting no change", "least_change_taken_as_resolved": "4%"}, "mean coordination number": {"bar": "missed, with an error in a change of 13% (15% among films), against a bar of 10% and 69% for predicting no change", "least_change_taken_as_resolved": "17%"}}, "failed": {"Tauc gap, between like materials": "an error in a change of 29%, against a bar of 9% and 24% for predicting no change"}}, "atoms_in_the_cell": {"Ge": 30, "Sb": 22, "Se": 24, "Te": 20}, "density_g_per_cm3": 5.489, "youngs_modulus_gpa": 33.077, "mean_coordination": 2.958, "mean_bond_length_angstrom": 2.645, "formation_energy_ev_per_atom": -0.031, "refractive_index": 4.857, "tauc_gap_ev": 0.359, "bulk_modulus_gpa": 22.766, "shear_modulus_gpa": 13.148, "hse06_gap_between_levels_at_gamma_ev": 0.73, "failures": ["It gave no response to a field. Its ε∞ was very uneven or far too large, as a level in the gap can make it, and is left out."], "structure_from_the_learned_potential": {"cubic_cell_side_angstrom": 14.151, "positions_angstrom": {"Ge": [[11.296, 7.424, 12.036], [6.573, 11.321, 13.292], [5.303, 4.642, 5.21], [3.477, 0.908, 8.044], [12.329, 5.438, 0.664], [13.437, 2.435, 3.009], [6.075, 9.809, 4.484], [0.461, 2.957, 6.784], [3.973, 13.479, 12.015], [11.621, 1.087, 7.467], [11.048, 1.013, 0.81], [7.244, 8.954, 9.865], [4.122, 2.682, 14.02], [11.782, 7.503, 3.785], [13.303, 8.561, 11.039], [9.644, 2.914, 14.0], [2.964, 1.305, 11.043], [13.859, 4.168, 4.774], [4.893, 2.564, 3.742], [4.774, 5.89, 1.468], [2.588, 11.052, 3.909], [11.118, 11.566, 9.12], [6.795, 11.242, 10.761], [8.891, 12.167, 13.281], [13.217, 12.116, 2.98], [9.66, 8.704, 3.189], [7.529, 2.245, 12.754], [9.221, 0.466, 10.007], [7.446, 9.014, 13.865], [7.622, 7.796, 4.295]], "Sb": [[4.381, 8.727, 11.975], [3.644, 0.36, 4.621], [9.14, 2.592, 5.527], [9.619, 8.92, 8.57], [2.602, 9.854, 10.047], [3.29, 6.075, 11.625], [11.967, 11.474, 5.403], [0.78, 11.734, 11.367], [3.995, 12.734, 2.378], [5.939, 13.795, 6.218], [8.263, 2.972, 10.161], [11.502, 5.305, 5.315], [13.372, 14.137, 13.937], [0.064, 9.768, 13.256], [12.138, 11.587, 0.543], [5.793, 7.911, 7.84], [13.033, 6.411, 7.653], [7.783, 13.59, 3.947], [2.737, 9.196, 0.131], [6.539, 11.459, 2.433], [1.777, 6.315, 6.928], [2.977, 9.052, 7.065]], "Se": [[13.023, 5.68, 12.57], [2.47, 12.347, 13.399], [9.765, 13.042, 1.265], [11.281, 1.436, 3.171], [9.176, 0.225, 12.378], [4.585, 12.123, 10.079], [13.662, 3.451, 0.868], [5.852, 8.227, 1.294], [2.073, 2.58, 12.811], [9.848, 0.081, 6.232], [2.809, 2.915, 6.671], [1.376, 0.678, 9.465], [9.673, 9.062, 0.813], [10.634, 3.241, 7.652], [7.214, 5.481, 3.743], [13.32, 10.247, 9.251], [9.639, 10.791, 4.406], [13.096, 7.395, 1.778], [4.709, 2.256, 9.825], [3.229, 3.096, 2.004], [1.175, 7.458, 10.179], [13.678, 0.769, 6.331], [5.966, 11.012, 6.524], [0.72, 10.425, 2.579]], "Te": [[5.619, 0.403, 13.827], [13.121, 8.942, 5.48], [7.18, 1.851, 2.581], [10.645, 10.864, 11.753], [8.596, 7.033, 6.64], [6.627, 2.777, 6.804], [8.073, 12.607, 8.857], [4.783, 5.65, 9.02], [10.621, 3.545, 11.62], [10.425, 6.446, 9.652], [7.681, 7.278, 11.861], [0.64, 0.179, 2.312], [3.723, 8.649, 4.146], [2.258, 6.43, 0.371], [13.804, 3.974, 9.028], [11.876, 0.148, 9.877], [1.568, 5.849, 4.141], [5.661, 4.679, 13.22], [1.764, 11.572, 6.349], [9.836, 5.074, 1.288]]}}, "structure_relaxed_by_dft": {"cubic_cell_side_angstrom": 14.119, "positions_angstrom": {"Ge": [[11.175, 7.447, 11.839], [6.59, 11.271, 13.293], [5.319, 4.653, 5.259], [3.533, 0.874, 8.054], [12.283, 5.582, 0.627], [13.302, 2.51, 2.917], [5.968, 9.794, 4.434], [0.531, 2.95, 6.696], [3.91, 13.357, 12.114], [11.736, 1.04, 7.363], [10.908, 1.056, 0.734], [7.217, 8.833, 9.895], [4.1, 2.546, 14.072], [11.766, 7.57, 3.807], [13.283, 8.441, 10.83], [9.61, 2.98, 13.745], [2.957, 1.212, 11.089], [13.84, 4.184, 4.707], [4.879, 2.565, 3.796], [4.537, 5.759, 1.64], [2.492, 11.178, 3.989], [11.196, 11.437, 8.966], [6.795, 11.177, 10.738], [8.856, 12.231, 13.1], [12.977, 12.286, 3.095], [9.622, 8.732, 3.264], [7.403, 2.42, 12.521], [9.229, 0.49, 9.774], [7.416, 8.964, 13.95], [7.486, 7.763, 4.149]], "Sb": [[4.374, 8.698, 12.116], [3.654, 0.319, 4.621], [9.13, 2.569, 5.476], [9.493, 8.795, 8.4], [2.707, 9.777, 10.065], [3.354, 5.973, 11.716], [11.834, 11.512, 5.657], [0.799, 11.622, 11.293], [3.919, 12.744, 2.291], [5.958, 13.663, 6.18], [8.638, 3.262, 10.085], [11.55, 5.391, 5.382], [13.269, 0.022, 13.891], [14.072, 9.624, 13.136], [12.099, 11.554, 0.537], [5.706, 7.663, 7.951], [13.104, 6.473, 7.681], [7.8, 13.549, 3.891], [2.566, 9.098, 0.24], [6.466, 11.466, 2.411], [1.847, 6.323, 6.903], [2.944, 9.064, 7.014]], "Se": [[13.028, 5.888, 12.517], [2.362, 12.171, 13.42], [9.703, 13.001, 1.159], [11.16, 1.478, 3.108], [8.973, 0.303, 12.162], [4.592, 12.1, 10.122], [13.515, 3.51, 0.756], [5.823, 8.12, 1.396], [2.042, 2.555, 12.809], [9.832, 0.091, 6.285], [2.881, 2.966, 6.708], [1.402, 0.678, 9.435], [9.647, 9.074, 0.9], [10.844, 3.237, 7.481], [7.131, 5.437, 3.612], [13.433, 10.171, 9.1], [9.536, 10.75, 4.663], [13.044, 7.533, 1.775], [4.842, 2.033, 9.94], [3.207, 3.167, 2.078], [1.299, 7.381, 10.155], [13.785, 0.722, 6.199], [5.902, 10.945, 6.517], [0.584, 10.667, 2.624]], "Te": [[5.558, 0.226, 13.891], [13.096, 9.035, 5.505], [7.111, 1.846, 2.541], [10.914, 11.089, 11.81], [8.352, 6.886, 6.555], [6.71, 2.874, 6.895], [8.133, 12.424, 8.805], [5.023, 5.341, 9.217], [11.045, 3.243, 11.56], [10.269, 6.291, 9.515], [7.781, 7.26, 11.951], [0.552, 0.278, 2.315], [3.562, 8.715, 4.106], [2.082, 6.301, 0.36], [13.833, 3.97, 8.954], [11.945, 14.095, 9.729], [1.581, 5.897, 4.094], [5.627, 4.651, 13.403], [1.745, 11.699, 6.458], [9.782, 5.172, 1.059]]}}, "run_times": ["melt and quench on a learned NEP in LAMMPS, and an anneal on PET-MAD-S 1.6, 6 runs (96 to 104 atoms): 695 to 1,198 s each on 4 vCPUs (AMD EPYC, Intel Xeon).", "r²SCAN+rVV10 relaxation in VASP, 6 runs (96 to 104 atoms): 390 to 3,080 s each on 16 vCPUs (AMD EPYC).", "r²SCAN response to a field in VASP, 4 runs (96 to 104 atoms): 1,992 to 5,161 s each on 16 vCPUs (AMD EPYC, Intel Xeon).", "r²SCAN+rVV10 force constants in VASP, 4 runs (96 to 104 atoms): 519 to 937 s each on 16 vCPUs (AMD EPYC, Intel Xeon).", "r²SCAN+rVV10 elastic constants in VASP, 6 runs (96 to 104 atoms): 610 to 3,364 s each on 16 vCPUs (AMD EPYC, Intel Xeon).", "HSE06 levels in VASP, 4 runs (96 to 104 atoms): 131 to 185 s each on 16 vCPUs (AMD EPYC, Intel Xeon).", "r²SCAN optical spectrum in VASP, 4 runs (96 to 104 atoms): 297 to 1,223 s each on 16 vCPUs (AMD EPYC, Intel Xeon)."]}